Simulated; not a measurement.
{"formula": "K4MnSc3Te8", "space_group": "R-3m", "property": "Bader charges", "method": {"name": "r²SCAN+rVV10, with Bader's analysis of the density", "program": "our DFT code", "known_error": "In our tests on over 100 crystals, our DFT code's and VASP's mean charges of an element differed by 0.01 e in the median, and by about 0.3 e at most, in perchlorates, where our DFT code's match a calculation with all the electrons."}, "notes": ["Sites are numbered by element in the order of the structure's list, and are given only where an element's atoms differ by 0.05 e or more.", "A Bader charge is not an oxidation state: in a salt it's usually smaller, and in an alloy it also counts how the atoms share the space.", "Our own script averages the atoms' charges, and gives any maximum of the density on a bond between two like atoms of a non-metal or metalloid to those atoms.", "Electrons between the atoms, as in an electride, count as an atom's unless the density has a maximum there.", "The values leave out spin–orbit coupling.", "The remaining notes are on the crystal's structure and ground state.", "r²SCAN+rVV10 can give a metal moments that are too large, or that the real one lacks, and can choose the wrong order."], "caution": "The crystal's structure or ground state is in some doubt; see the notes after the results.", "values": {"mean_charges_e": {"K": 0.78, "Mn": 1.03, "Sc": 1.72, "Te": -1.16}, "charges_of_unlike_sites_e": {"Te1": -1.25, "Te2": -1.13}, "mean_basin_volumes_Å3": {"K": 22.1, "Mn": 14.0, "Sc": 11.9, "Te": 45.9}}, "structure": {"cell": {"a": 8.498, "c": 24.225}, "sites": [["K", "3a", 0, 0, 0], ["K", "9e", 0.5, 0, 0], ["Mn", "3b", 0, 0, 0.5], ["Sc", "9d", 0.5, 0, 0.5], ["Te", "6c", 0, 0, 0.2341], ["Te", "18h", 0.1643, 0.8357, 0.5655]], "relaxed_in": "r²SCAN+rVV10", "starting_structure": "a calculated one from the Alexandria database"}, "ground_state": {"method": "r²SCAN+rVV10", "program": "our DFT code", "energy_above_hull_meV_per_atom": 33, "magnetic_order": "ferromagnetic", "kind_of_order_is_decided_in_this_method": false}, "notes_on_the_results": {"notes": ["The remaining notes are on the crystal's structure and ground state.", "The magnetic order is undecided, since the lowest states are too close to rank with confidence.", "The Mn ions lie on a symmetry axis and, by a rough count from the net moment, may have their d level partly filled. Uniform strains that split it led to no clearly lower state, but no run started from a Jahn–Teller distortion that alternates from ion to ion. So r²SCAN+rVV10 could have missed a gap that needs such a distortion, or an order of the orbitals or charges.", "The ground state's Fermi level lies about 0.3 eV below a gap of about 0.9 eV, with 1 hole between them for every 16 atoms."]}, "run_times": {"this_property": ["Our DFT code, r²SCAN+rVV10 single point with Bader charges (16 atoms, 8×8×8 k-mesh, spin-polarised): 2.1 min on 16 vCPUs (Intel Xeon)."]}}